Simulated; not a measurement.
{"formula": "CaSe", "space_group": "Fm-3m", "property": "barrier to an ion's migration", "of": {"ion": "Ca", "charge": 2, "mechanism": "interstitial", "path": "the easiest"}, "method": {"name": "HSE06 in a supercell, on paths from nudged elastic bands in the learned potential PET-MAD", "program": "The DFT code, with UPET 0.3.1 and ASE 3.30 for the paths", "known_error": "In our tests on 21 barriers of charged defects in insulators, nearly all of them vacancies, HSE06 missed the measured one by 0.16 eV on average and was too low in 17, where r²SCAN missed by 0.13 eV."}, "notes": ["The barrier is the least energy, above the lowest form of one isolated interstitial, at which the hops that were found join into an endless path. The energy to make the interstitial, its binding to other defects, and zero-point motion are left out.", "The potential's own figures and the hops' lengths come from structures that the learned potential PET-MAD relaxed and DFT didn't. The potential was trained on r²SCAN, and has no notion of charge.", "HSE06 samples the supercell's whole zone with one special k-point.", "Within one search, any second potential only recalculates the energies, with no atom moved, and its figures aren't given here.", "Fixed settings of the search for hops, unless a run says otherwise: BFGS relaxes the defect's forms to 0.015 eV/Å or for 150 steps, whichever comes first. Each hop is first relaxed halfway along, in up to 5 of the roomiest ways past the atoms in between. Only hops that may bear on a barrier, and a few more, get a band, by one of those ways. Another way gets one only if its middle lies below that band's top, so a lower way can be missed. A band starts with 5 to 9 images between its ends, and has springs of 1 eV/Å² and the improved tangent. FIRE moves it to 0.3 eV/Å or for 25 steps, and then, with its top image climbing and looser limits for the others, to 0.04 eV/Å or for 80 steps. A band that passes a resting place is split there. A top image that hasn't settled is then moved on its own, by BFGS. A hop is given up if its ends relax to other places, if over 0.12 eV/Å is left on its top image, or if an atom jumps over 2.2 Å between images. In a larger cell BFGS relaxes each form and saddle to 0.01 eV/Å or for 110 steps, with a saddle kept from moving along its unstable mode, or along its band if none is found. It counts as lost there if its fastest atom's distance to one of its 4 nearest neighbours changes by over 0.3 Å. Any band still running 120 minutes into the search is stopped, and so is any relaxation at 180 minutes.", "Fixed settings of the denser bands in PET-MAD: up to 12 hops that still have no saddle, and may decide the easiest path or the barrier that was asked for, get such bands from two starts, and keep the lower. Those have 7 to 35 images between their ends, whatever number the run has set, and springs of 5 eV/Å². FIRE moves them whole for up to 250 steps, and only then do their top images climb, by BFGS. They are given up 220 minutes into the search, and in this potential the search's other two limits on time are 180 minutes longer than usual.", "Fixed settings of DFT's correction of a hop: it takes up to 10 quasi-Newton steps, which start from the potential's force constants and move no atom over 0.2 Å. They end once the next is predicted to change the energy by under 0.02 eV, or 0.06 after the last that is allowed, and that change is added. A saddle whose first forces reach 0.15 eV/Å (rms) is also tested by a step off it, if any step is left. HSE06 takes its own such steps after the semilocal functional's, from that one's geometry and force constants wherever it has settled the cell.", "The remaining notes are on the crystal's structure and ground state.", "The gap in r²SCAN+rVV10 is typically 20 to 30% too narrow, by our tests."], "caution": "Some of these results are doubtful; see the notes after them.", "structure": {"cell": {"a": 5.908}, "sites": [["Ca", "4a", 0, 0, 0], ["Se", "4b", 0.5, 0.5, 0.5]], "relaxed_in": "r²SCAN+rVV10", "starting_structure": "a measured one from the Crystallography Open Database"}, "values": {"barrier_eV": 0.86, "path_crosses_the_crystal": "in all three directions", "hops_calculated_in_DFT": [{"between": "two like interstitial sites", "atoms_move_by_Å": [2.56, 2.56], "saddle_above_the_lowest_form_eV": 0.86}, {"between": "two like interstitial sites", "length_Å": 2.95, "direction": "along ⟨100⟩", "saddle_above_the_lowest_form_eV": 0.93}, {"between": "two like interstitial sites", "atoms_move_by_Å": [2.56, 2.56], "saddle_above_the_lowest_form_eV": 1.0}], "neighbours_of_the_ion_that_moves_farthest": {"at_the_limiting_saddle": "3 Se at 2.62 Å and 4 Ca at 3.13 to 3.27 Å", "nearest_other_atom_there": "Se at 3.27 Å", "nearest_Se_there_had_they_not_moved": "2.42 Å"}, "by_the_learned_potential_alone": {"barrier_without_size_correction_eV": null, "energies_along_the_limiting_hop_without_size_correction_eV": [0.0, 0.17, 0.71, 1.0, 0.64, 0.16, 0.0], "limiting_hop_bows_by_Å": 0.0}}, "ground_state": {"method": "r²SCAN+rVV10", "program": "dft", "energy_above_hull_meV_per_atom": 0, "magnetic_order": "none"}, "notes_on_the_results": {"notes": ["The supercell has 54 atoms and repeats every 12.5 Å, with the crystal's lattice held. The interstitial is made by adding Ca²⁺, against a uniform background charge, so no polaron goes with it. The lattice is r²SCAN+rVV10's, and HSE06's own could give another barrier. Nothing is added to HSE06 for the dispersion forces that the ground state's method has. The potential has no notion of charge, so its own energies may be those of another charge.", "As the potential relaxes it in this supercell, without DFT, the interstitial is at (0.25, 0.25, 0.25), with 4 Se at 2.63 Å and 4 Ca at 2.97 Å.", "For the lowest interstitial and the other saddles, DFT's energy is that of a structure which the potential relaxed and DFT didn't, since DFT's forces on it were already small.", "The barrier isn't corrected for the strain between the defect and its periodic copies, which is often worth 0.1 eV. The potential's correction, from a cell of 324 atoms (21.7 Å), wasn't applied, since its energies shift there against each other by up to 0.31 eV, which is more than strain would explain, so the cell's size may matter more than usual. With the larger cell's energies, the potential's own barrier would go from 1.00 to 0.77 eV. No elastic band was run there, and its forms and saddles were only relaxed again, so one of them may have turned into another. By a sum over point charges, the charge's interaction with its copies makes the barrier too high by about 0.4 eV divided by the static permittivity, which wasn't calculated.", "For comparison, r²SCAN+rVV10 by the DFT code puts the limiting saddle 0.93 eV above the same form of the interstitial, in the same supercell, where HSE06 has 0.86. r²SCAN+rVV10's forces were already small for the interstitial and the saddle, which it left as the potential had relaxed them.", "On the interstitial as the potential had relaxed it, HSE06 found forces of 0.05 eV/Å (rms), for which the change from relaxing, under 0.02 eV, was only estimated. On the saddle as the potential had relaxed it, HSE06 found forces of 0.06 eV/Å (rms), and took 1 step, which moved atoms by up to 0.06 Å.", "The potential's own barrier has no value, since the top of a hop that may decide the barrier changes from 1.07 to 0.77 eV between supercells of 54 and 324 atoms. Taken as they stand, its energies give 1.00 eV in this supercell.", "The search follows a limited number of forms and hops, and can miss a lower path. Of 5 candidate hops, 4 were followed to a saddle, and 1 of those proved to be several hops in a row. The search dropped 1 of the 5 beforehand, for lying over about 5 eV halfway or for sliding to another resting place."]}, "run_times": {"this_property": ["HSE06 single point, 6 runs: from 5 s (2 atoms, 5×5×5 k-mesh) to 61 s (55 atoms, 1 k-point, charged cell) on 16 vCPUs (AMD EPYC), summing to 4.5 min.", "r²SCAN+rVV10 single point, 5 runs: from 4 s (2 atoms, 5×5×5 k-mesh) to 31 s (55 atoms, 1 k-point, charged cell) on 4 vCPUs (AMD EPYC), summing to 2.0 min.", "The learned potential PET-MAD, relaxations and nudged elastic bands for an interstitial's hops, then single points of the smaller cell in PET-OMat (55 atoms, at least 4 paths, minima and saddles relaxed again with 325 atoms): 3.4 min on 16 vCPUs (AMD EPYC).", "The learned potential PET-MAD, finite-difference Hessian to precondition DFT's steps, 4 runs (55 atoms): 43 to 60 s each on 4 vCPUs (AMD EPYC), summing to 3.3 min.", "Together these used 2.4 vCPU-hours."]}}